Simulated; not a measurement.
{"formula": "Sn4GeTe4Se", "space_group": "R3m", "property": "Seebeck coefficient against doping and temperature", "of": {"carriers": "electrons"}, "method": {"name": "Boltzmann equation at a constant relaxation time, on HSE06's bands with spin–orbit coupling, as our own script fitted them to its levels and r²SCAN's", "program": "The DFT code and BoltzTraP2 26.3.1", "known_error": "In our tests on five undoped semimetals at 300 K, it had the wrong sign in two, and missed the measured coefficients by 8 to 79 μV/K, while it gave another, Fe₂VAl, a false gap of about 1 eV. In later tests with the DFT code on ScAs and WSi₂, whose bands overlap by over 1 eV, it had the right signs, and missed their small coefficients by up to 7 μV/K. In our tests on 16 doped crystals with gaps under 1 eV in r²SCAN, it missed 66 measured coefficients by 20 μV/K in the median, and nine in ten by under 70. Our checks add no k-points between the lines that a note describes, so a value can occasionally be off by several times what they show, above all where many bands cross near an edge, as in a supercell."}, "notes": ["Each mass is that of one parabolic band with as many electrons and the same conductivity or Seebeck coefficient. Those are of the electrons alone, and count the undoped crystal's own among them.", "The values without an axis are for grains of all orientations side by side.", "While one sign of carrier conducts, the coefficient depends on how the relaxation time changes with energy, and not on its length. The second set of values has scattering in proportion to the density of states, which in doped crystals missed measurements by more, nearly always falling short, and sometimes had the wrong sign.", "Doping only moves the Fermi level in the static crystal's bands, which is crude at 10²¹ per cm³. Phonon drag and polarons are left out, and whether the crystal can be so doped or so heated isn't calculated.", "The remaining notes are on the crystal's structure and ground state.", "The ground state's two gaps alone don't show whether spin–orbit coupling has inverted the bands.", "With spin–orbit coupling a gap in r²SCAN+rVV10 is usually too narrow, unless the bands are inverted, so it needn't be nearer the real one than the gap without."], "caution": "Some of these results are doubtful; see the notes after them.", "values": {"net_doping_per_cm3": [1e+18, 1e+19, 1e+20, 1e+21], "seebeck_coefficient_microvolt_per_K": {"300 K": [-317, -180, -95, -38], "600 K": [-97, -256, -167, -75], "900 K": [-51, -138, -220, -111]}, "seebeck_coefficient_with_scattering_by_density_of_states_microvolt_per_K": {"300 K": [-260, -108, -20, -4], "600 K": [18, -120, -57, -9], "900 K": [43, 1, -83, -22]}, "seebeck_coefficient_by_axis_microvolt_per_K": {"a": {"300 K": [-296, -180, -102, -40], "600 K": [-28, -239, -173, -76], "900 K": [-6, -97, -222, -111]}, "c": {"300 K": [-348, -179, -85, -35], "600 K": [-281, -286, -156, -73], "900 K": [-177, -234, -216, null]}}, "conductivity_over_relaxation_time_1e18_per_ohm_m_s": {"300 K": [0.18, 1.6, 14, 87], "600 K": [0.87, 1.6, 12, 84], "900 K": [2.8, 3.1, 11, 80]}, "conductivity_over_relaxation_time_by_axis_1e18_per_ohm_m_s": {"a": {"300 K": [0.16, 1.3, 13, 87], "600 K": [0.95, 1.5, 12, 84], "900 K": [3.1, 3.2, 11, 79]}, "c": {"300 K": [0.21, 2.0, 16, 87], "600 K": [0.71, 1.8, 14, 85], "900 K": [2.3, 2.8, 12, 83]}}, "undoped_seebeck_coefficient_microvolt_per_K": {"300 K": null, "600 K": -55, "900 K": -40}, "undoped_seebeck_coefficient_with_scattering_by_density_of_states_microvolt_per_K": {"300 K": null, "600 K": 45, "900 K": 47}, "undoped_seebeck_coefficient_by_axis_microvolt_per_K": {"a": {"300 K": null, "600 K": 15, "900 K": 4}, "c": {"300 K": -332, "600 K": -262, "900 K": -168}}, "undoped_conductivity_over_relaxation_time_1e18_per_ohm_m_s": {"300 K": 0.069, "600 K": 0.85, "900 K": 2.8}, "undoped_conductivity_over_relaxation_time_by_axis_1e18_per_ohm_m_s": {"a": {"300 K": 0.077, "600 K": 0.96, "900 K": 3.1}, "c": {"300 K": 0.052, "600 K": 0.64, "900 K": 2.2}}, "undoped_carriers_of_each_sign_per_cm3": {"300 K": 2.1e+17, "600 K": 3.2e+18, "900 K": 1.2e+19}, "fermi_level_above_the_conduction_band_bottom_eV": {"300 K": [-0.04, 0.03, 0.16, 0.4], "600 K": [-0.09, -0.03, 0.12, 0.38], "900 K": [-0.11, -0.08, 0.07, 0.36]}, "conductivity_mass_in_electron_masses": {"300 K": [0.17, 0.18, 0.21, 0.32], "600 K": [0.2, 0.21, 0.23, 0.34], "900 K": [0.24, 0.24, 0.26, 0.35]}, "seebeck_mass_in_electron_masses": {"300 K": [0.34, 0.37, 0.73, 1.3], "600 K": [0.56, 0.59, 0.77, 1.3], "900 K": [0.79, 0.79, 0.9, 1.4]}, "highest_power_factor_over_relaxation_time_1e10_W_per_m_K2_s": {"300 K": 13, "600 K": 47, "900 K": 99}, "doping_at_that_power_factor_per_cm3": {"300 K": 9e+20, "600 K": 1e+21, "900 K": 1e+21}, "seebeck_coefficient_at_that_power_factor_microvolt_per_K": {"300 K": -41, "600 K": -75, "900 K": -111}, "with_a_coefficient_of_at_least_100_microvolt_per_K": {"highest_power_factor_over_relaxation_time_1e10_W_per_m_K2_s": {"300 K": 12, "600 K": 42}, "doping_at_that_power_factor_per_cm3": {"300 K": 9e+19, "600 K": 4e+20}, "seebeck_coefficient_at_that_power_factor_microvolt_per_K": {"300 K": -101, "600 K": -100}}, "gap_of_these_bands_eV": 0.17}, "structure": {"cell": {"a": 4.357, "c": 54.724}, "sites": [["Sn", "3a", 0, 0, 0], ["Sn", "3a", 0, 0, 0.1933], ["Sn", "3a", 0, 0, 0.4033], ["Sn", "3a", 0, 0, 0.5966], ["Ge", "3a", 0, 0, 0.8021], ["Te", "3a", 0, 0, 0.1089], ["Te", "3a", 0, 0, 0.3023], ["Te", "3a", 0, 0, 0.7056], ["Te", "3a", 0, 0, 0.899], ["Se", "3a", 0, 0, 0.501]], "relaxed_in": "r²SCAN+rVV10", "starting_structure": "a calculated one from the Materials Project"}, "ground_state": {"method": "r²SCAN+rVV10", "program": "dft", "energy_above_hull_meV_per_atom": 28, "magnetic_order": "none"}, "notes_on_the_results": {"notes": ["The bands are r²SCAN's, corrected by a fit to HSE06's own levels at 46 k-points. Near the edges the fit misses a point that is left out of it by about 8 meV, on average.", "The bands have a gap of 0.17 eV, against a gap of 0.11 eV in r²SCAN with spin–orbit coupling. HSE06 was made self-consistent on a thin k-mesh, which can widen a narrow gap by about 0.05 eV.", "The sums count the calculated bands' states within 1.2 eV of the band edges, with BoltzTraP2's limit on the Fermi function's argument (fd._FD_XMAX) set to 60. For the second set, our script finds the mean squared velocity at each energy in bins of 0.005 meV, on up to eight randomly shifted k-meshes.", "BoltzTraP2 interpolated the bands from 2,556 k-points that symmetry leaves distinct, and misses further points near the edges by about 2 meV. The crystal's lattice planes lie up to 18.2 Å apart, so each k-point near a band edge was put on a line of 16 across the zone, at right angles to those planes. As a check, the sums were repeated with lines of half as many, and with a Fourier series that is smoother from one line to the next, and on a coarser mesh of the interpolated bands, each time with other random shifts. That changes the given tables of Seebeck coefficients and conductivities by 5% or less, with a coefficient's size taken as at least 86 μV/K and at most 500. Any that it changes by over 5%, or doesn't give, is null, as is an axis's coefficient wherever its conductivity is. So is any mass or power factor that rests on one, or itself changes by over 10%, or whose best doping isn't settled.", "The undoped crystal's own electrons and holes change the coefficient by 10 μV/K or more up to 10¹⁸ per cm³ at 300 K, up to 10¹⁹ at 600 K and up to 10²⁰ at 900 K, and the second set's often at heavier doping and lower temperature too. Those values hang on the gap, and on giving electrons and holes the same relaxation time.", "The undoped values hang on the gap, and the coefficient above all on the assumption that electrons and holes have the same relaxation time. At 600 and 900 K the two sets disagree even in its sign, so the bands alone don't settle it.", "The highest power factor is sought among the dopings of 10¹⁷ to 10²¹ per cm³ that give the coefficient the carriers' own sign, and leave the Fermi level within 0.5 eV of the gap. At 600 and 900 K it is still rising at one of those limits. At 300 and 600 K its coefficient is under 100 μV/K in size, so the carriers' own conduction of heat would leave a poor thermoelectric.", "The remaining notes are on the crystal's structure and ground state.", "In r²SCAN+rVV10, a gap as narrow as this crystal's is often half the real one, or less."]}, "run_times": {"this_property": ["r²SCAN single point, 2 runs (10 atoms): 11 s (49 k-points) and 20 s (169 k-points) on 4 vCPUs (AMD EPYC).", "r²SCAN single point with band energies, 4 runs (10 atoms, 100 k-points): from 19 s (bands at 12 k-points) to 38 s (bands at 56 k-points) on 4 vCPUs (AMD EPYC), summing to 1.9 min.", "r²SCAN+SOC single point with band energies, 10 runs (10 atoms, 100 k-points): from 12 s (bands at 4 k-points) to 65 s (bands at 83 k-points) on 16 vCPUs, summing to 6.6 min.", "Gaussian-process model of a hybrid's correction to the bands, 4 runs: 3 to 4 s each on 4 vCPUs (Intel Xeon), summing to 14 s.", "HSE06+SOC single point with band energies, 4 runs (10 atoms, 16 k-points, light settings): from 4.2 min to 5.8 min (both of those: bands at 9 k-points) on 16 vCPUs (AMD EPYC), summing to 20 min.", "r²SCAN+SOC single point with band energies, 21 runs (10 atoms, 100 k-points): from 73 s to 5.8 min (both of those: bands at 101 k-points) on 16 vCPUs (Intel Xeon), summing to 53 min.", "BoltzTraP2, band interpolation and Boltzmann transport, 4 runs (10 atoms, 18 bands): from 80 s (1,288 irreducible k-points) to 2.2 min (2,556 irreducible k-points) on 4 vCPUs (AMD EPYC), summing to 7.2 min.", "Together these used 22 vCPU-hours."]}}